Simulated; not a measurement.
{"formula": "YVO4", "space_group": "I4_1/amd", "property": "relaxed structure and ground state", "method": {"name": "PBEsol", "program": "VASP 6.6.1", "in_general": "The crystal is relaxed with density functional theory in VASP, a plane-wave PAW code, using PBEsol, a GGA functional, with spin. DFT starts from a learned potential's guess (PET-MAD or PET-OMat) where that lies near the starting structure, and from the starting structure too where the guess goes far. A few collinear magnetic orders are tried wherever a moment survives, and the relaxation keeps the starting symmetry unless such an order lowers it. All this is at 0 K, for perfectly ordered crystals, without zero-point energy, spin–orbit coupling, a Hubbard U or long-range dispersion forces. VASP gives the energies, forces and stresses, and our own optimiser moves the atoms and the cell, with the stress corrected for the finite cutoff."}, "structure": {"origin_choice": 2, "cell": {"a": 7.109, "c": 6.24}, "sites": [["Y", "4a", 0, 0.75, 0.125], ["V", "4b", 0, 0.25, 0.375], ["O", "16h", 0, 0.0654, 0.2001]], "relaxed_in": "PBEsol", "starting_structure": "a measured one from the Crystallography Open Database", "before_relaxation": {"space_group": "I4_1/amd", "origin_choice": 2, "cell": {"a": 7.118, "c": 6.289}, "sites": [["Y", "4a", 0, 0.75, 0.125], ["V", "4b", 0, 0.25, 0.375], ["O", "16h", 0, 0.0658, 0.2008]]}}, "values": {"volume_Å3_per_atom": 13.14, "density_g_per_cm3": 4.29, "formation_energy_eV_per_atom": -3.103, "band_gap_eV": 2.92, "least_direct_gap_eV": 2.92, "magnetic_order": "none"}, "measured": ["Measured at an unlisted temperature: a = 7.118 Å and c = 6.289 Å (Chakoumakos et al., Journal of Solid State Chemistry, 1994; COD 9009764). The relaxed volume is 1.0% smaller. In the measured cell, the relaxed fractional coordinates put every atom within 0.01 Å of its measured place."], "notes_on_the_results": {"notes": ["Relaxed YVO₄: space group I4_1/amd, 12 atoms in the primitive cell, 13.14 Å³ per atom, 4.29 g/cm³", "Neighbours: Y has 8 O (4 at 2.29 and 4 at 2.42 Å) [distorted YO₈ triangular dodecahedron]. V has 4 O at 1.71 Å [VO₄ tetrahedron, angles 101 to 114°]. O has 1 V at 1.71 Å and 2 Y at 2.29 and 2.42 Å. The shortest Y–V distance is 3.12 Å, Y–Y 3.88 Å and V–V 3.88 Å.", "Formation energy: −3.103 eV per atom, from hcp Y (space group P6_3/mmc), bcc V (space group Im-3m) and O₂ molecules.", "Magnetism: no moments survive from a start with parallel spins.", "Band gap (PBEsol): 2.92 eV, direct, at Γ."]}, "run_times": {"this_calculation": ["VASP, PBEsol single point, 2 runs (12 atoms): 33 s (3×3×3 k-mesh, spin-polarised, light settings) and 87 s (5×5×5 k-mesh) on 16 vCPUs (AMD EPYC).", "The learned potential PET-OMat, finite-difference Hessian to precondition DFT's relaxation (12 atoms): 10 s on 4 vCPUs (Intel Xeon).", "VASP, PBEsol relaxation (12 atoms, 3×3×3 k-mesh, 4 steps): 64 s on 16 vCPUs (AMD EPYC).", "VASP, PBEsol single point with band energies (12 atoms, 4×4×4 k-mesh, bands at 69 k-points): 1.9 min on 16 vCPUs (AMD EPYC).", "Together these used 80 vCPU-minutes."]}}